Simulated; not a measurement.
{"material": "amorphous Si₂₃Ga₈Te₆₉", "family": "selector and phase-change alloys", "design": {"base": "Te", "second": "Si", "second_percent": 23, "third": "Ga", "third_percent": 8, "fourth": null, "fourth_percent": 0}, "nominal_atomic_percent": {"Ga": 8.0, "Si": 23.0, "Te": 69.0}, "method": "One cell of this glass, which learned potentials quenched from the melt and DFT then relaxed. One cell's values scatter about the glass's. The melts were cooled under a load, which was chosen to bring six trial glasses near their measured densities. So fast a quench leaves more disorder than a real glass has, and the composition may really crystallise or unmix. VASP then calculated the cells in r²SCAN+rVV10 at one k-point, without spin. A cell counts as relaxed if no force is over 0.15 eV/Å. A learned potential proposes how the ions follow a strain or a field, and directions in which it slides are pinned. That can leave one cell's modulus a fifth too high. The moduli are Voigt's averages, an upper bound. Neighbours are counted within 0.4 Å of the sum of their covalent radii but not across four-membered rings, and their means are over the atoms. The mean bond length averages each kind of bond's median. The formation energy is from the elements' crystals and molecules, whose runs had their own cutoff and k-meshes, with no correction. The electrons' responses are plain r²SCAN's. The spectrum is of independent electrons on a finer mesh, with the empty bands raised by HSE06's shift. Tauc's line is fitted where α is 100,000 to 400,000 per cm. The index is at 1550 nm, from that spectrum alone. The index leaves out the defects' absorption, below the Tauc gap or under 0.25 eV in r²SCAN. A nearly gapless cell's index can be a fifth from the others'.", "check_against_measurements": {"summary": "Against measurements on chalcogenide films and glasses, this method's mean error, and its root-mean-square error in a change, were: density 3% low and 4% (32 cases, and 1 with no value); Young's modulus 14% low and 20% (32 cases); index 7% high and 11% (18 cases); dielectric constant κ 4% high and 24% (8 cases, and 2 with no value); Tauc gap 22% low and 29% (27 cases). Over amorphous materials of all sorts, they were 1% high and 2% for 50 bond lengths, and 1% high and 13% for 53 coordination numbers. Between like materials the Tauc gap did no better than predicting no change. There were too few cases to judge dielectric constant κ. No formation energy or thermal conductivity was compared.", "properties": {"density": {"bar": "met", "least_change_taken_as_resolved": "10%"}, "Young's modulus": {"bar": "missed, with an error in a change of 20%, against a bar of 13% and 44% for predicting no change", "least_change_taken_as_resolved": "22%"}, "refractive index": {"bar": "missed, with an error in a change of 11%, against a bar of 3.5% and 22% for predicting no change", "least_change_taken_as_resolved": "13%"}, "mean bond length": {"bar": "missed, with an error in a change of 2.7% among films, against a bar of 2% and 22% for predicting no change", "least_change_taken_as_resolved": "4%"}, "mean coordination number": {"bar": "missed, with an error in a change of 13% (15% among films), against a bar of 10% and 69% for predicting no change", "least_change_taken_as_resolved": "17%"}}, "failed": {"Tauc gap, between like materials": "an error in a change of 29%, against a bar of 9% and 24% for predicting no change"}}, "atoms_in_the_cell": {"Ga": 8, "Si": 23, "Te": 69}, "density_g_per_cm3": 4.739, "youngs_modulus_gpa": 17.939, "mean_coordination": 2.74, "mean_bond_length_angstrom": 2.586, "formation_energy_ev_per_atom": -0.032, "static_dielectric_constant": 12.743, "refractive_index": 3.155, "tauc_gap_ev": 1.037, "bulk_modulus_gpa": 14.395, "shear_modulus_gpa": 6.941, "electronic_dielectric_constant": 9.409, "hse06_gap_between_levels_at_gamma_ev": 0.987, "failures": [], "structure_from_the_learned_potential": {"cubic_cell_side_angstrom": 15.143, "positions_angstrom": {"Ga": [[7.187, 2.472, 3.433], [2.505, 5.834, 0.119], [4.613, 13.148, 10.727], [3.065, 0.355, 13.625], [3.258, 2.152, 5.213], [3.427, 8.608, 1.635], [0.98, 14.88, 4.297], [10.523, 11.789, 11.766]], "Si": [[11.023, 0.276, 10.482], [3.732, 14.093, 2.103], [7.564, 14.516, 2.137], [9.889, 8.14, 4.719], [1.996, 12.504, 1.79], [5.955, 4.795, 13.082], [11.802, 2.916, 13.096], [6.322, 7.055, 10.155], [13.905, 1.975, 12.693], [12.698, 7.613, 1.717], [13.127, 7.903, 6.551], [14.648, 2.2, 6.028], [9.815, 2.312, 1.616], [12.681, 9.299, 13.359], [7.168, 11.124, 8.344], [5.147, 9.95, 8.609], [9.154, 4.74, 11.548], [8.559, 2.495, 11.546], [10.238, 10.112, 5.962], [0.145, 7.179, 3.475], [0.626, 3.47, 12.664], [14.762, 8.905, 9.831], [2.328, 11.66, 8.902]], "Te": [[12.655, 7.024, 14.418], [6.772, 12.021, 5.981], [2.44, 14.053, 9.571], [11.194, 6.366, 5.93], [14.86, 9.862, 12.165], [14.564, 9.243, 2.233], [12.373, 12.962, 13.153], [14.322, 0.588, 14.791], [0.853, 14.035, 13.286], [0.381, 5.948, 12.043], [5.82, 1.589, 7.72], [2.503, 6.375, 2.888], [1.628, 11.649, 14.589], [0.007, 10.904, 8.305], [0.491, 4.179, 15.072], [9.269, 1.689, 9.275], [12.339, 11.076, 15.139], [7.4, 1.619, 0.822], [12.713, 10.203, 5.565], [8.509, 10.442, 14.812], [2.634, 2.244, 11.815], [14.933, 13.413, 2.569], [11.146, 0.819, 6.618], [12.369, 2.677, 5.017], [7.497, 7.453, 5.06], [2.708, 10.559, 3.218], [0.162, 3.652, 7.852], [2.923, 2.443, 7.753], [6.13, 9.163, 14.066], [6.193, 2.381, 12.209], [13.543, 5.495, 2.804], [12.588, 7.921, 9.016], [6.001, 8.001, 1.582], [8.241, 5.58, 9.331], [10.765, 9.187, 11.808], [5.839, 12.754, 1.601], [0.938, 2.427, 3.877], [6.524, 3.979, 6.652], [0.367, 7.291, 5.982], [5.076, 3.842, 4.168], [6.585, 9.726, 3.784], [3.768, 10.466, 10.699], [8.181, 5.913, 13.519], [2.564, 8.289, 14.373], [7.382, 0.146, 4.524], [3.71, 11.08, 6.819], [7.139, 9.235, 11.104], [13.527, 0.768, 10.488], [4.822, 4.571, 0.168], [5.045, 13.957, 13.118], [1.353, 7.052, 9.63], [11.174, 3.895, 0.187], [4.467, 6.015, 11.477], [12.339, 13.667, 5.787], [9.323, 9.762, 8.344], [10.823, 13.111, 9.519], [10.156, 0.889, 12.913], [3.441, 1.167, 0.976], [5.074, 7.545, 8.005], [11.657, 4.721, 11.343], [11.164, 0.353, 2.469], [8.147, 12.286, 12.748], [9.503, 12.311, 4.999], [3.604, 14.598, 4.652], [9.25, 4.041, 3.357], [14.954, 14.847, 6.669], [9.67, 13.548, 1.174], [7.002, 13.303, 9.624], [10.311, 8.312, 2.212]]}}, "structure_relaxed_by_dft": {"cubic_cell_side_angstrom": 15.193, "positions_angstrom": {"Ga": [[7.23, 2.503, 3.431], [2.495, 5.845, 0.097], [4.658, 13.21, 10.833], [3.175, 0.404, 13.718], [3.245, 2.224, 5.156], [3.498, 8.563, 1.567], [1.087, 15.007, 4.293], [10.614, 11.866, 11.724]], "Si": [[11.108, 0.288, 10.441], [3.819, 14.141, 2.146], [7.64, 14.527, 2.187], [9.93, 8.032, 4.84], [2.109, 12.529, 1.844], [5.977, 4.791, 13.072], [11.873, 2.88, 13.105], [6.362, 7.13, 10.223], [13.993, 1.954, 12.735], [12.626, 7.62, 1.725], [13.198, 7.974, 6.599], [14.683, 2.393, 5.984], [9.87, 2.297, 1.615], [12.644, 9.332, 13.423], [7.091, 11.289, 8.321], [5.092, 10.073, 8.589], [9.222, 4.795, 11.58], [8.643, 2.545, 11.519], [10.144, 10.051, 6.019], [0.14, 7.233, 3.445], [0.607, 3.5, 12.676], [14.746, 8.974, 9.92], [2.239, 11.741, 9.039]], "Te": [[12.227, 7.099, 14.486], [6.68, 11.979, 5.895], [2.453, 14.139, 9.721], [11.334, 6.334, 6.028], [14.932, 9.592, 12.362], [14.57, 9.212, 2.073], [12.528, 12.994, 13.082], [14.46, 0.546, 14.828], [0.982, 14.12, 13.303], [0.402, 5.978, 12.076], [5.675, 1.486, 7.716], [2.477, 6.373, 2.862], [1.582, 11.753, 14.691], [15.026, 11.139, 8.622], [0.348, 4.368, 15.027], [9.431, 1.812, 9.23], [12.286, 11.169, 15.125], [7.447, 1.566, 0.858], [12.632, 10.248, 5.648], [8.549, 10.357, 14.818], [2.658, 2.278, 11.912], [15.092, 13.361, 2.736], [11.26, 0.691, 6.639], [12.356, 2.61, 4.992], [7.651, 7.068, 5.226], [2.802, 10.504, 3.182], [0.118, 3.929, 7.714], [2.883, 2.442, 7.718], [6.099, 9.144, 14.097], [6.303, 2.364, 12.266], [13.558, 5.539, 2.847], [12.573, 8.004, 9.056], [6.028, 7.852, 1.598], [8.351, 5.726, 9.378], [10.871, 9.255, 11.702], [5.911, 12.771, 1.685], [0.92, 2.471, 3.796], [6.48, 3.923, 6.773], [0.431, 7.583, 5.926], [5.138, 3.901, 4.238], [6.405, 9.212, 4.035], [3.809, 10.551, 10.748], [8.178, 5.98, 13.52], [2.666, 8.252, 14.343], [7.464, 0.184, 4.554], [3.473, 11.084, 6.897], [7.074, 9.342, 11.248], [13.631, 0.722, 10.547], [4.775, 4.474, 0.065], [5.143, 14.035, 13.214], [1.329, 7.197, 9.634], [11.176, 3.863, 0.122], [4.495, 5.934, 11.393], [12.844, 13.87, 5.747], [9.209, 9.86, 8.402], [10.858, 13.199, 9.445], [10.202, 0.854, 12.838], [3.487, 1.172, 1.044], [5.113, 7.635, 8.069], [11.739, 4.72, 11.38], [11.22, 0.334, 2.477], [8.262, 12.274, 12.805], [9.32, 12.193, 5.007], [3.69, 14.733, 4.68], [9.27, 4.106, 3.277], [15.167, 15.077, 6.746], [9.742, 13.568, 1.176], [6.995, 13.427, 9.658], [10.28, 8.33, 2.341]]}}, "run_times": ["melt and quench on a learned NEP in LAMMPS, and an anneal on PET-MAD-S 1.6, 6 runs (100 atoms): 1,196 to 1,543 s each on 4 vCPUs (AMD EPYC).", "r²SCAN+rVV10 relaxation in VASP, 6 runs (100 atoms): 792 to 2,487 s each on 16 vCPUs (AMD EPYC, Intel Xeon).", "r²SCAN response to a field in VASP, 3 runs (100 atoms): 2,881 to 4,164 s each on 16 vCPUs (AMD EPYC).", "r²SCAN+rVV10 force constants in VASP, 3 runs (100 atoms): 898 to 2,870 s each on 16 vCPUs (AMD EPYC, Intel Xeon).", "r²SCAN+rVV10 elastic constants in VASP, 6 runs (100 atoms): 800 to 1,750 s each on 16 vCPUs (AMD EPYC, Intel Xeon).", "HSE06 levels in VASP, 4 runs (100 atoms): 238 to 302 s each on 16 vCPUs (AMD EPYC).", "r²SCAN optical spectrum in VASP, 4 runs (100 atoms): 557 to 1,440 s each on 16 vCPUs (AMD EPYC).", "r²SCAN response to a field in VASP, with no result: 167 s on 16 vCPUs (AMD EPYC)."]}